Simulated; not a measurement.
{"formula": "BaSr4Ni", "space_group": "C2/c", "property": "relaxed structure and formation energy", "method": {"name": "r²SCAN", "program": "dft", "known_error": "On magnetic metals in our tests, it missed measured formation enthalpies by 0.08 eV per atom and volumes by 2% on average. Its competing phases and elements may have used any of our builds. Put on one zero, their energies agreed within 0.13 meV per atom in nine of ten, but about one magnetic run in fifty ended in another state."}, "notes": ["A learned potential took the relaxation's first steps, and DFT finished it. No distortion of lower symmetry was looked for, except any that an order of spins or orbitals brings, so the crystal may be unstable against one.", "The hull is built from a list of measured and predicted phases of these elements, in the same method. Most of those were relaxed by a learned potential and then loosely by DFT, which in a few left the potential's cell as it was.", "In our tests the cohesive energies of 22 transition metals missed by 0.4 eV per atom on average, and a compound carries its elements' errors in proportion.", "The states at the Fermi level are averaged over about 0.1 eV.", "A label such as Sr1 counts that element's sites, in the structure's order.", "Our list of phases has no other structure of this formula, so none was compared.", "r²SCAN can give a metal moments that are too large, or that the real one lacks, and can choose the wrong order."], "caution": "Some of these results are doubtful; see the notes after them.", "values": {"formation_energy_eV_per_atom": 0.03, "energy_above_hull_meV_per_atom": 50, "cohesive_energy_eV_per_atom": 2.28, "band_gap_eV": 0.0, "states_at_fermi_level_per_eV_per_atom": 0.8, "unenhanced_sommerfeld_coefficient_mJ_per_K2_per_mol_of_atoms": 1.88, "density_g_per_cm3": 3.14, "volume_Å3_per_atom": 48.13, "magnetic_order": "ferromagnetic", "kind_of_order_is_decided_in_this_method": false, "net_moment_μB_per_formula_unit": 0.16, "dimensions_of_bonding": 3, "is_polar": false, "nearest_neighbours_Å": {"Sr–Ni": 2.96, "Ba–Sr": 4.33}, "neighbours": {"Ba": "10 Sr at 4.33 to 4.45 Å and 2 Ba at 4.34 Å [anticuboctahedron]", "Sr1": "1 Ni at 2.96 Å, 8 Sr at 4.14 to 4.51 Å and 3 Ba (1 at 4.33, 1 at 4.38 and 1 at 4.41 Å)", "Sr2": "2 Ni at 3.00 and 3.01 Å (137° apart), 10 Sr at 4.14 to 4.49 Å and 2 Ba at 4.41 and 4.45 Å", "Ni": "6 Sr (2 at 2.96, 2 at 3.00 and 2 at 3.01 Å) [octahedron]"}, "lowest_mixture_of_other_formulas": [{"formula": "BaSr17", "space_group": "C2/m", "share_of_atoms": 0.566, "formation_energy_eV_per_atom": -0.006, "structure_is_by_analogy": true}, {"formula": "Sr2Ni3", "space_group": "P-3m1", "share_of_atoms": 0.278, "formation_energy_eV_per_atom": -0.048, "structure_is_from": "OQMD"}, {"formula": "Ba13Sr2", "space_group": "P-1", "share_of_atoms": 0.156, "formation_energy_eV_per_atom": -0.022, "structure_is_from": "Alexandria"}], "energy_above_that_mixture_meV_per_atom": 50}, "structure": {"cell": {"a": 19.471, "b": 7.453, "c": 8.307, "beta": 106.62}, "sites": [["Ba", "4e", 0, 0.0851, 0.25], ["Sr", "8f", 0.1066, 0.4113, 0.9493], ["Sr", "8f", 0.2048, 0.072, 0.6624], ["Ni", "4c", 0.25, 0.25, 0]], "relaxed_in": "r²SCAN", "before_relaxation": {"source": "a calculated one from the Alexandria database", "space_group": "C2/c", "cell": {"a": 19.19, "b": 7.446, "c": 8.304, "beta": 106.67}, "sites": [["Ba", "4e", 0, 0.0899, 0.25], ["Sr", "8f", 0.105, 0.4096, 0.9441], ["Sr", "8f", 0.2046, 0.0751, 0.6606], ["Ni", "4c", 0.25, 0.25, 0]]}}, "notes_on_the_results": {"notes": ["A rougher run with slight opposed spins ended close enough in energy to parallel spins that those may not be the lowest, so the kind of order isn't decided.", "The formation energy is relative to bcc Ba, fcc Sr (ferromagnetic in r²SCAN, unlike the real metal; the moments lower that metal by about 8 meV per Sr atom) and ferromagnetic fcc Ni."]}, "run_times": {"relaxation_and_ground_state": ["The learned potential PET-OMat, first guess at the structure, which DFT may not use (12 atoms): 10 s on 4 vCPUs (Intel Xeon).", "r²SCAN single point (12 atoms, 16 k-points, spin-polarised): 52 s on 4 vCPUs (AMD EPYC).", "r²SCAN single point, 11 runs (light settings): from 14 s (12 atoms, 100 k-points) to 2.7 min (24 atoms, 50 k-points, spin-polarised) on 16 vCPUs (AMD EPYC), summing to 15 min.", "r²SCAN relaxation, 4 runs (12 atoms): from 30 s (200 k-points, 3 steps) to 2.2 min (200 k-points, spin-polarised, 2 steps) on 16 vCPUs (AMD EPYC), summing to 5.2 min.", "r²SCAN single point with band energies (12 atoms, 200 k-points, bands at 134 k-points, spin-polarised): 2.0 min on 16 vCPUs (AMD EPYC).", "Together these used 5.9 vCPU-hours."]}}